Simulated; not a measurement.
{"formula": "GaAl2As3", "space_group": "Cc", "property": "lattice thermal conductivity", "of": {"temperature_K": 300}, "method": {"name": "the phonons' Boltzmann equation with three-phonon, four-phonon and isotope scattering, and wave-like tunnelling between branches, on forces from r²SCAN", "program": "The DFT code, phono3py 4.13 and FourPhonon 1.3, with our own scripts for the force constants", "known_error": "In our test of r²SCAN near 300 K on 44 crystals that are bonded in three dimensions, it lay typically 13% above single crystals' measured values and 50% above polycrystals', and one in ten was off by a factor of 2."}, "notes": ["Ga and Al are ordered here on sites with like surroundings, over which a real sample may mix them at random. The conductivity is the ordered model's. Scattering by disorder is left out, so the disordered alloy's may be several times lower, above all where it mixes unlike masses.", "The conductivity is a mean over directions, for the perfect lattice as it is at 0 K, whether or not that survives to this temperature.", "The force constants were fitted to the forces in 142 randomly displaced supercells, with Born charges found by perturbation theory with r²SCAN.", "The strongest bonds set the cubic forces' share, which says little of a loosely held atom.", "The carriers' medians are weighted by the heat that each mode carries, and that of the free path needn't be the product of the other two. These medians follow whichever modes still carry the heat, so more scattering can raise them.", "Branches are counted from the lowest at each wavevector.", "The phonons' mesh has 810 wavevectors, and a listed mode's share of the heat is that of all its equivalent wavevectors together. The modes nearest Γ also stand for the longer waves that the mesh misses, so their shares, and those of the lowest frequencies, depend on the mesh.", "The grains' walls are taken to scatter every phonon. The values by axis within one grain have the bulk crystal's tunnelling.", "This cell is nearly made up of copies of a smaller one, whose branches it folds together, so tunnelling's share isn't settled. In our test, on structures that a learned potential relaxed and with its forces, practically pure MgO, Si and AlN in cells of 16 to 64 atoms got 11 to 25% less conductivity than in their own cells, and up to 22% of it counted as tunnelling, against under 1%.", "An element's sites are numbered in the order in which the structure lists them.", "Wavevectors q are in the reciprocal axes of the conventional cell.", "The remaining notes are on the crystal's structure and ground state.", "The gap in r²SCAN is typically 20 to 30% too narrow, by our tests."], "structure": {"cell": {"a": 6.948, "b": 12.043, "c": 6.948, "beta": 109.41}, "sites": [["Ga", "4a", 0, 0.0831, 0], ["Al", "4a", 0.0001, 0.2499, 0.4999], ["Al", "4a", 0.4993, 0.0834, 0.4999], ["As", "4a", 0.3745, 0.4166, 0.1248], ["As", "4a", 0.3749, 0.2501, 0.6251], ["As", "4a", 0.3752, 0.0834, 0.125]], "relaxed_in": "r²SCAN", "starting_structure": "a calculated one from the Alexandria database"}, "values": {"conductivity_W_per_m_K": 41, "conductivity_by_axis_W_per_m_K": {"a": 42, "b": 38, "c": 42}, "isotopically_pure_conductivity_W_per_m_K": 41, "conductivity_in_100_nm_grains_W_per_m_K": 12, "conductivity_by_axis_within_one_100_nm_grain_W_per_m_K": {"a": 12, "b": 11, "c": 12}, "frequency_below_which_heat_is_carried_in_100_nm_grains_cm-1": {"50%": 83, "90%": 168}, "percent_of_heat_by_the_lowest_three_branches_in_100_nm_grains": 45, "lattice_thermal_diffusivity_mm2_per_s": 25, "isochoric_heat_capacity_MJ_per_m3_K": 1.63, "heat_carriers": {"median_free_path_nm": 420, "median_speed_km_per_s": 3.0, "median_lifetime_ps": 120, "percent_of_heat_capacity_that_carries_half_the_heat": 0.82}, "frequency_below_which_heat_is_carried_cm-1": {"50%": 50, "90%": 117}, "percent_of_heat_by_frequency_cm-1": {"0 to 40": 37, "40 to 60": 23, "60 to 80": 20, "80 to 100": 7, "100 to 120": 5, "120 to 140": 4, "140 to 160": 2, "over 160": 4}, "percent_of_heat_by_branch": {"1": 31, "2": 25, "3": 22, "4": 4, "5": 2, "6": 1, "7 to 36": 15}, "modes_that_carry_the_most_heat": [{"branch": 3, "at": "q = (0, 1/5, 0)", "equivalent_wavevectors": 2, "frequency_cm-1": 32, "speed_km_per_s": 5.6, "lifetime_ps": 430, "percent_of_heat": 2.3}, {"branch": 3, "at": "q = (1/9, 0, 0)", "equivalent_wavevectors": 2, "frequency_cm-1": 34, "speed_km_per_s": 6.0, "lifetime_ps": 340, "percent_of_heat": 2.0}, {"branch": 1, "at": "q = (1/9, 1/5, 0)", "equivalent_wavevectors": 4, "frequency_cm-1": 24, "speed_km_per_s": 3.5, "lifetime_ps": 560, "percent_of_heat": 2.0}, {"branch": 1, "at": "q = (0, 1/5, 1/9)", "equivalent_wavevectors": 4, "frequency_cm-1": 24, "speed_km_per_s": 3.5, "lifetime_ps": 560, "percent_of_heat": 1.9}, {"branch": 3, "at": "q = (1/9, 1/5, 0)", "equivalent_wavevectors": 4, "frequency_cm-1": 44, "speed_km_per_s": 5.4, "lifetime_ps": 220, "percent_of_heat": 1.9}, {"branch": 3, "at": "q = (0, 1/5, 1/9)", "equivalent_wavevectors": 4, "frequency_cm-1": 44, "speed_km_per_s": 5.4, "lifetime_ps": 210, "percent_of_heat": 1.8}, {"branch": 3, "at": "q = (1/9, 0, −1/9)", "equivalent_wavevectors": 2, "frequency_cm-1": 34, "speed_km_per_s": 5.2, "lifetime_ps": 390, "percent_of_heat": 1.7}, {"branch": 3, "at": "q = (0, 0, 1/9)", "equivalent_wavevectors": 2, "frequency_cm-1": 35, "speed_km_per_s": 6.0, "lifetime_ps": 270, "percent_of_heat": 1.6}], "heat_capacity_weighted_anharmonic_linewidth_percent_of_frequency": 0.32, "cubic_forces_at_classical_thermal_displacements_percent_of_harmonic": 16, "four_phonon_percent_of_heat_carrying_phonons_scattering": 9, "tunnelling_percent_of_conductivity": null}, "ground_state": {"method": "r²SCAN", "program": "dft", "energy_above_hull_meV_per_atom": 3, "magnetic_order": "none"}, "notes_on_the_results": {"notes": ["The conductivity would be 11% higher without four-phonon scattering, and unchanged in the relaxation-time approximation.", "Our own correction for the longest sound waves, which phono3py's mesh samples poorly, gives 13% of the conductivity.", "By the fitted force constants, the lowest optical mode at Γ is 71 cm⁻¹, moving the atoms mostly along a, with 60% of its kinetic energy on As (27% on As3 and 19% on As2), 29% on Ga and 11% on Al; and the lowest mode of the waves that double the cell, at q = (0, 0, 1/2), is 59 cm⁻¹, with 62% of its kinetic energy on As (22% on As2 and 20% on As3), 25% on Ga and 14% on Al.", "A separate calculation of its harmonic spectrum, by frozen waves, found no imaginary mode at its own wavevectors."]}, "run_times": {"this_property": ["Drawing of randomly displaced supercells: 2 s on 4 vCPUs (Intel Xeon).", "r²SCAN single point, 130 runs: from 9 s (48 atoms, 6 k-points) to 28 s (48 atoms, 12 k-points) on 16 vCPUs (AMD EPYC), summing to 37 min.", "r²SCAN single point, 16 runs (36 atoms): from 29 s (2×2×2 k-mesh) to 36 s (9 k-points) on 4 vCPUs (AMD EPYC), summing to 8.7 min.", "r²SCAN DFPT permittivity and Born charges with their ground state (12 atoms, 4×4×4 k-mesh, 6×6×6 k-mesh for the density and further k-points of its own for the field's response): 7 s on one H100 GPU.", "phono3py and FourPhonon, phonon Boltzmann transport with three-phonon scattering and randomly sampled four-phonon processes, after a fit of force constants to given forces (12 atoms, 810 three-phonon q-points): 9.4 min on 16 vCPUs (AMD EPYC).", "Together these used 13 vCPU-hours and 7 s of an H100."]}}